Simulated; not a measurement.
{"formula": "BaBiO3", "space_group": "Imma", "property": "band gap", "method": {"name": "HSE06, without phonons or spin–orbit coupling, but for the values that name the coupling", "program": "dft", "known_error": "In our tests HSE06 closed several narrow gaps, of up to 0.3 eV, and an optical one of 0.75 eV. A zero can also be false where the real crystal has a lower symmetry."}, "notes": ["The calculation keeps the crystal's symmetry, so it could miss a gap that needs orbitals or charges to order, or atoms to pair."], "caution": "The crystal's structure or ground state is in some doubt; see the notes after the results.", "structure": {"cell": {"a": 6.153, "b": 8.701, "c": 6.191}, "sites": [["Ba", "4e", 0, 0.25, 0.4948], ["Bi", "4a", 0, 0, 0], ["O", "4e", 0, 0.25, 0.9322], ["O", "8g", 0.25, 0.0359, 0.25]], "relaxed_in": "r²SCAN", "starting_structure": "a calculated one from the Open Quantum Materials Database"}, "values": {"band_gap_eV": 0.0, "band_gap_with_spin_orbit_eV": 0.0}, "ground_state": {"method": "r²SCAN", "program": "dft", "energy_above_hull_meV_per_atom": 13, "band_gap_eV": 0.0, "band_gap_with_spin_orbit_eV": 0.0, "magnetic_order": "none"}, "notes_on_the_results": {"notes": ["When HSE06 is made self-consistent with spin–orbit coupling, there is still no gap.", "The remaining notes are on the crystal's structure and ground state.", "The crystal's relaxation began in space group Pnma with 20 atoms in the primitive cell, and ended within 0.03 Å of the higher symmetry of space group Imma.", "The crystal lies 13 meV per atom above another structure of this formula, a measured one (COD 2100570) in space group C2/m.", "By the formula's charges, its Bi has a partly filled s shell, so in the real crystal those ions may split into two valences and open a gap. In our tests BaBiO₃, SrBiO₃ and BiO₂ were metals with one Bi site, but had gaps in lower forms with two."]}, "run_times": {"this_property": ["HSE06 single point with band energies (10 atoms, 108 k-points, bands at 6 k-points): 1.9 min on 16 vCPUs (AMD EPYC).", "r²SCAN+SOC single point with band energies (10 atoms, 192 k-points, with a search for the band edges over many further k-points): 26 s on 16 vCPUs (AMD EPYC).", "HSE06+SOC single point with band energies (10 atoms, 108 k-points, bands at 3 k-points): 8.7 min on 16 vCPUs (AMD EPYC).", "Together these used 2.9 vCPU-hours."]}}